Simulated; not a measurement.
{"step": "Rh(EtCp)(CO)2* → Rh(CO)2* + (EtCp)*", "covered_by": "(EtCp)*, 2 in the cell, or 1.3 a nm²", "abbreviations": {"EtCp": "ethylcyclopentadienyl, C7H9"}, "face": "Rh(111)", "about": "Part of a network of reactions for the thermal atomic layer deposition of Rh on itself. The slab was cut from the crystal at rev-vdW-DF2's lattice (a = 3.811 Å), and is 6.6 Å thick, with its lowest 50% of atoms held. In rev-vdW-DF2's tests of this slab with Cl, CO and an adatom, a finer k-mesh than the energies' moved an energy of adsorption by up to 0.01 eV (0.6%), a wider cell (where the site was the same) by 0.04 eV (2.1%), and more held layers by 0.06 eV (3.0%), where the percentages are of those energies' mean size. The clean slab has no moment in rev-vdW-DF2, but r²SCAN+rVV10 has a magnetic state that is 3 meV an atom lower, which isn't used.", "method": "Plane-wave PAW DFT in our DFT code. rev-vdW-DF2 made the structures and vibrations, from starts that learned potentials proposed, and r²SCAN+rVV10, optB88-vdW and RPBE are single points on those structures. optB88-vdW is close kin to rev-vdW-DF2, so their agreement shows little. RPBE has no dispersion, so it binds large fragments too weakly, to the slab and to each other. A star marks what is adsorbed. Energies are electronic, with no zero-point energy unless they say so. PET-MAD ran with D3 dispersion. The slab is Rh100, with its lowest 50 atoms held, in a cell of 1.57 nm² by 25 Å, with a dipole correction. Its k-mesh is 2×2 shifted for structures and 3×3 for energies, which are extrapolated from a Gaussian smearing of 0.2 eV. Each energy had a search for lower electronic states. rev-vdW-DF2's also tested for a magnet, and the other methods have spin only where it found one. In a bond or a structure the slab's atoms are marked (s) and the layer's (l), and z is from the slab's highest atom under the layer alone. Atoms count as bonded within 1.22 times the sum of their covalent radii plus 0.1 Å, and hollows of different stacking aren't told apart. Wavenumbers are with the slab held still, so by the reduced mass the stretch of a bond to one of its atoms is too low, by up to about half where that atom is much the lighter. The layer is held still too, so the stretch of a heavy atom's bond to one of its light atoms can be several times too low. The layer's copies are spectators, and whatever the equation names is added to them. Every structure has that same count, which stay whole on the slab but are arranged anew, and its energy is taken against the layer alone, as its own search arranged it, which needn't be the lowest way. What is added can squeeze the spectators into the rest of a small cell, which can cost more than on a wide face at this coverage. Only a metal atom that is added, bare or in a complex, may bond to spectators, and not if one of its ligands is their like. Any other bond to one counts as another species, and so as another step. Whether such a layer would form, or last at a process's temperature, isn't tested here. Each reactant and product is at its lowest found, in a cell of its own with the whole layer. But Rh(EtCp)(CO)2* was sought by landing the free molecule, so a lower form may lie behind a barrier. A path may pass through such a form, and the values still count from the given one.", "the_layer_alone_in_rev-vdW-DF2": {"copies_by_their_bonds": {"C to 1 Rh (×5)": 2}}, "search": "The learned potential PET-MAD began 32 scans, and refined the lowest. DFT tried 2 of its lowest paths, and a lower one may exist. Moves between sites, of the spectators too, are taken to be faster than the step.", "known_errors": ["Against 15 barriers of small molecules on Ru, Rh, Ir and NiAl, derived from measurements (three are those of functionals that match molecular beams, one of them RPBE), the mean absolute error was 0.41 eV (46% of the mean size) in rev-vdW-DF2, 0.50 (55%) in r²SCAN+rVV10, 0.35 (39%) in optB88-vdW and 0.16 (18%) in RPBE. On average rev-vdW-DF2 put the 7 from the gas 0.56 eV (77%) too low, the 5 splittings on the surface 0.29 eV (31%) too low and the 3 recombinations 0.28 eV (22%) too high. In rev-vdW-DF2, 29 differences between them of over 0.2 eV (0.87 on average) were 58% off, and 86% had the right sign. So rev-vdW-DF2 missed our pass mark (0.2 eV and 25%, with differences under 50% off and 85% right in sign). RPBE met it. Trends between faces are barely tested. No measured case had a halogen, a precursor or a large ligand, or was on Mo or a silicide.", "In all 26 whole reactions that were checked against tabulated enthalpies (of metal halides, carbonyls and RuO₄), all four methods put the way from the gaseous precursor to the film too far uphill, by a mean 1.6 to 1.9 eV a molecule (47% to 57% of the mean size). Their spread doesn't show this error, and how it's shared among the steps is unknown.", "That check is of clean faces. Among spectators only two values were checked, water's binding among O on Ru and CO's barrier to burning among O on Rh (with 0.44 of a layer, against the measured 0.5), and the mean absolute error was 0.18 eV (20% of the mean size) in rev-vdW-DF2, 0.33 (37%) in r²SCAN+rVV10, 0.18 (21%) in optB88-vdW and 0.27 (30%) in RPBE. These are too few for a pass.", "A lower arrangement may exist. A fragment that is no step's reactant has seldom had such a start.", "Of 161 random states and tops on covered faces, a search twice as long from another seed found one lower by over 0.1 eV for 29 (18%), by 1.12 eV at most, and only a higher one for 25. It found one for 1 of the 2 that had none.", "In 14 random cases with no spin in the narrower cells, VASP's r²SCAN+rVV10 gave the saddles' heights over their two ends within 0.008 eV of this program's on average (1.0% of their mean size), and 0.04 eV at worst."], "outcome": "On the lowest proposed path DFT couldn't converge this step's saddle, so the barrier is only an estimate, which may be too high or too low. The top is no stationary point: DFT relaxed it with its reacting coordinates held where PET-MAD's path was highest, and with springs on any other bond within the adsorbate that was about to part. ", "top_above_the_free_molecule_eV": {"clean": {"rev-vdW-DF2": -3.04, "r²SCAN+rVV10": -3.66, "optB88-vdW": -3.05, "RPBE": -0.48}}, "entrance": "PET-MAD pressed the molecule through the layer onto the slab and lifted it off in several ways, and DFT relaxed only the highest point of the lowest one or two, with the height of its centre held and springs that keep its bonds from stretching far, which can raise it. A point whose layer then moved by over 0.8 Å is passed over, so the easiest way in may be lower. It lay 4.9 Å from the slab, and at -0.30 eV against the free molecule in rev-vdW-DF2. So no clear barrier over the gas was seen, but the potential may hide one further in.", "in_rev-vdW-DF2": {"apart": {"Rh(EtCp)(CO)2*": "Rh to 3 Rh; C to 1 Rh (×2)"}, "at_the_top": {"bonds_to_the_slab_Å": {"Rh1–Rh(s)": [2.55, 2.71, 2.92], "C9–Rh(s)": [2.16], "C10–Rh(s)": [2.16], "C12–Rh(s)": [2.24], "C14–Rh(s)": [2.09], "C16–Rh(s)": [2.22], "C18–Rh(s)": [1.96], "C20–Rh(s)": [2.03, 2.31]}, "own_bonds_Å": {"C2–C6": 1.54, "C6–C9": 1.51, "C9–C10": 1.48, "C10–C12": 1.44, "C12–C14": 1.47, "C9–C16": 1.44, "C14–C16": 1.47, "Rh1–C18": 1.93, "C18–O19": 1.2, "Rh1–C20": 2.04, "C20–O21": 1.21}, "bader_charge_e": -0.82, "bader_charges_e": {"Rh1": 0.25, "C2": 0.03, "C6": 0.07, "C9": -0.06, "C10": -0.1, "C12": -0.1, "C14": -0.08, "C16": -0.1, "C18": 0.73, "O19": -1.13, "C20": 0.65, "O21": -1.1}, "work_function_eV": {"the_layer_alone": 4.13, "with_it": 4.01}, "wavenumbers_cm-1": "139i 33 75 76 84 102 121 122 127 146 152 212 218 228 245 307 325 334 343 373 378 397 433 539 583 597 629 738 757 760 789 799 854 874 938 946 956 1021 1030 1034 1153 1182 1222 1259 1278 1281 1315 1354 1380 1432 1443 1451 1597 1669 2891 2913 2941 2968 3007 3010 3038 3040 3122", "to_the_nearest_spectators_Å": ["H7–H(l) 1.83", "O19–H(l) 2.33"]}}, "run_times": ["a search for a fragment's layers with the learned potential PET-MAD (196 atoms): 5,414 s on 16 vCPUs (AMD EPYC).", "anneals by molecular dynamics, and relaxations with a learned potential, and not DFT (132 atoms): 115 s on one shared H100.", "relaxations with a learned potential, and not DFT (132 atoms): 2 s on one shared H100.", "rev-vdW-DF2 relaxation of a slab in our DFT code, 4 runs (132 atoms): 278 to 805 s each on 16 vCPUs (AMD EPYC).", "rev-vdW-DF2 single point on a slab in our DFT code, with a search for lower electronic states, 4 runs (132 to 153 atoms): 205 to 1,802 s each on 16 vCPUs (AMD EPYC, Intel Xeon).", "a search for a fragment's poses with the learned potential PET-MAD (121 atoms): 2,122 s on 16 vCPUs (AMD EPYC).", "a search for a step's saddles with the learned potential PET-MAD, 2 runs (121 to 153 atoms): 4,442 to 5,280 s each on 16 vCPUs (AMD EPYC, Intel Xeon).", "a search for a fragment's poses among spectators with the learned potential PET-MAD (153 atoms): 3,088 s on 16 vCPUs (Intel Xeon).", "rev-vdW-DF2 search for a saddle and its ends in our DFT code, with the learned potential PET-MAD choosing the steps (153 atoms): 10,521 s on 16 vCPUs (AMD EPYC).", "r²SCAN+rVV10 single point on a slab in our DFT code, with a search for lower electronic states, 2 runs (132 to 153 atoms): 528 to 1,189 s each on 16 vCPUs (AMD EPYC, Intel Xeon).", "optB88-vdW single point on a slab in our DFT code, with a search for lower electronic states, 2 runs (132 to 153 atoms): 127 to 182 s each on 16 vCPUs (AMD EPYC, Intel Xeon).", "RPBE single point on a slab in our DFT code, with a search for lower electronic states, 2 runs (132 to 153 atoms): 136 to 193 s each on 16 vCPUs (Intel Xeon).", "rev-vdW-DF2 force constants of an adsorbate by finite differences in our DFT code, 4 runs (153 atoms): 1,277 to 4,055 s each on 16 vCPUs (AMD EPYC, Intel Xeon)."]}